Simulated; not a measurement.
{"formula": "BaYb2CuO5", "space_group": "Pnma", "property": "the electronic and static permittivities, Born charges and optical vibrations at Γ", "method": {"name": "the dielectric response, starting from the crystal as relaxed in r²SCAN+D3", "program": "our DFT code", "run_in": "PBEsol+U", "as_run": ["In r²SCAN+D3 the gap is under 0.3 eV, so the crystal was relaxed again in PBEsol+U, with a U of 7 eV on Cu and 5.4 eV on Yb. Its cell is then 0.5% smaller, and its gap on the k-mesh is 1.17 eV."], "in_general": "Perturbation theory gives the electronic permittivity and, except in most magnets, the Born charges. Where it can't take the ground state's functional, another stands in. Harmonic vibrations give the ions' part. Against measurements, r²SCAN's electronic permittivity was typically 5% off (HSE06's 2%), at worst 31% high or 66% low, and the top frequency 3%. Across 120 crystals, r²SCAN's static permittivity was typically 4% off below 20, and 21% above. Our DFT code gives the electrons' response and force constants. A repeat uses VASP. Our own scripts take slopes where runs give only forces or Berry phases, impose symmetry and sum rules, find the modes, and apply Gonze and Lee's formulas.", "caveats": ["In our tests on other crystals, without a U, PBEsol's electronic permittivity was typically 10% above measurement, and more at narrow gaps.", "In our tests r²SCAN's ε∞ was 7% above measurement in GaAs, but 29% in Cu₂O, whose band edge has d states."]}, "notes": ["Our DFT code calculated the response to a field and the vibrations at Γ by perturbation theory in PBEsol+U, for the relaxed crystal, in its magnetic order."], "caution": "Some of these results are doubtful; see the notes after them.", "values": {"electronic_permittivity": 5.36, "static_permittivity": 19.1, "refractive_index": 2.316, "birefringence": 0.149, "lowest_optical_vibration_at_Γ_in_cm⁻¹": 61, "highest_vibration_at_Γ_without_the_longitudinal_shift_in_cm⁻¹": 599, "highest_vibration_at_Γ_with_the_longitudinal_shift_in_cm⁻¹": 604}, "structure": {"cell": {"a": 11.987, "b": 5.578, "c": 7.044}, "sites": [["Ba", "4c", 0.0958, 0.25, 0.0695], ["Yb", "4c", 0.2127, 0.25, 0.6161], ["Yb", "4c", 0.4263, 0.25, 0.8965], ["Cu", "4c", 0.3392, 0.25, 0.2829], ["O", "4c", 0.3989, 0.25, 0.5831], ["O", "8d", 0.0677, 0.5052, 0.6642], ["O", "8d", 0.228, 0.0033, 0.3581]], "relaxed_in": "r²SCAN+D3", "starting_structure": "a measured one from the Crystallography Open Database"}, "notes_on_the_results": {"notes": ["In r²SCAN+D3 the gap is under 0.3 eV, so the crystal was relaxed again in PBEsol+U, with a U of 7 eV on Cu and 5.4 eV on Yb. Its cell is then 0.5% smaller, and its gap on the k-mesh is 1.17 eV. In our tests on other crystals, without a U, PBEsol's electronic permittivity was typically 10% above measurement, and more at narrow gaps.", "Electronic permittivity ε∞, with the ions held: 5.58 along a, 5.60 along b and 4.92 along c, with a mean of 5.36. Well below the gap and above the vibrations, the mean gives a refractive index of 2.316, and the birefringence is 0.149. In PBEsol+U, whose gaps are usually too narrow, the least direct gap is only 1.32 eV, so the index and the figures that follow from it may be too large. In our tests r²SCAN's ε∞ was 7% above measurement in GaAs, but 29% in Cu₂O, whose band edge has d states.", "Born charges in e, as means over directions, with their range over an element's sites: Ba +2.85, Yb +3.61 to +4.00, Cu +1.72, O −2.62 to −2.38.", "Static permittivity, with the ions free and the cell held: 17.8 along a, 19.8 along b and 19.8 along c, with a mean of 19.1. Of the 13.8 that the ions add to the mean, 1.94 comes from the vibration at 196 cm⁻¹ (kinetic energy 49% O, 30% Cu and 20% Yb), 1.86 from that at 265 cm⁻¹ (75% O and 17% Yb) and 1.60 from that at 93 cm⁻¹ (74% Ba and 16% Yb). The lowest vibration that adds 0.1 or more is at 93 cm⁻¹ (55% Ba and 40% Yb), and adds 0.20. The polar vibrations' mean frequency, weighted by what each adds and taken over inverse squares, is 167 cm⁻¹.", "Optical vibrations at Γ, without the longitudinal shift, run from 61 to 599 cm⁻¹, and number 105. The lowest one's kinetic energy is 58% Yb, 18% Ba and 14% O, and the highest one's 100% O. With the field that a long polar wave brings, the highest frequency in any direction is 604 cm⁻¹."], "on_the_method": {"caveats": ["In PBEsol+U, whose gaps are usually too narrow, the least direct gap is only 1.32 eV, so the index and the figures that follow from it may be too large."]}}, "run_times": {"this_calculation": ["Our DFT code, PBEsol+U single point, 2 runs (36 atoms, 24 k-points, spin-polarised): 2.0 to 3.1 min each on 4 vCPUs (AMD EPYC).", "Our DFT code, PBEsol+U single point (36 atoms, 80 k-points, spin-polarised): 2.9 min on 16 vCPUs (Intel Xeon).", "Our DFT code, PBEsol+U search for the lowest filling of the orbitals (36 atoms, 8 k-points, spin-polarised, light settings): 6.5 min on 16 vCPUs (Intel Xeon).", "Our DFT code, PBEsol+U relaxation (36 atoms, 24 k-points, spin-polarised, 7 steps): 4.3 min on 16 vCPUs (AMD EPYC).", "Our DFT code, PBEsol+U single point with band energies, 2 runs (36 atoms, 80 k-points, spin-polarised): 2.2 min (bands at 16 k-points) and 3.2 min (bands at 62 k-points) on 16 vCPUs (Intel Xeon).", "Our DFT code, PBEsol+U DFPT Γ-point phonons, permittivity and Born charges with their ground state (36 atoms, 48 k-points, 192-point k-mesh for the field's response in a reduced basis, spin-polarised): 97 min on 32 vCPUs (AMD EPYC).", "Together these used 57 vCPU-hours."]}}